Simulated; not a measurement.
{"title": "A matched pair for the selective deposition of HfO₂: HfCl₄, with no inhibitor, on TiSi₂(001) and on SiO₂", "precursor": "HfCl₄ [hafnium tetrachloride]", "series": ["Selective deposition: HfCl₄ [hafnium tetrachloride], with no inhibitor, on two surfaces. The first is each member in turn, and the second is amorphous SiO₂ with 4.1 OH per nm²", "Selective deposition: each precursor, with no inhibitor, on two surfaces. The first is bare C54-TiSi₂(001), and the second is amorphous SiO₂ with 4.1 OH per nm²"], "method": "Plane-wave PAW DFT, on periodic slabs. Learned potentials quenched any glass and proposed the poses and paths, and r²SCAN+rVV10 refined the lowest, so it gives the structures, bond lengths and charges. The other functionals' energies are single points on those structures, with hybrids only where the slab has a gap. A lower pose or path may exist, and only a few sorts of first reaction were searched.", "known_errors": "Such calculations failed our test of whether they predict a measured selectivity. A kinetic rule, which we fixed beforehand, turned their energies into a call of growth on one surface, on the other, or with no selectivity. It was right for 22 of 50 published cases (44%), where always saying “no selectivity” is right for 25. Of the 25 selective cases it got 6 and had 3 backwards, and it called 9 of the other 25 selective. Where all the functionals agreed it was right for 19 of 38. On 24 further cases it got 11, as does that same guess. This tests the slabs, the energies and that rule together, and says nothing of any one energy's accuracy. The simpler comparisons of rates that are given here weren't tested themselves, and neither they nor the methods' agreement should be read as a forecast of whether or where a film grows. Each surface is one small, ideal patch, which is taken to stay as it is. A rate is that of the most reactive site that was found, however scarce, so a face with few such sites can seem as reactive as one with many. Steps, grain boundaries, dirt, later reactions, the precursor's decomposition in the gas and the growth of nuclei are left out, so a ratio of first steps' rates isn't a film's selectivity. This method's transition states missed our check against measurements: r²SCAN+rVV10 put 18 of 19, mostly of small molecules on silicon and metals, lower against the gas than experiments do, and was off by 0.38 eV on average (76% of their mean size, or 3.7 decades in a rate at 250 °C), and rev-vdW-DF2 by 0.30 eV (59%). A second check judged r²SCAN+rVV10's mean errors by pass marks that we fixed beforehand. Its measurements are mostly of small molecules, and its desorptions mostly of weakly bound ones, near 200 K. The 55 free-energy barriers to desorption from metals were 22% off, mostly too high, which passes, but is no better than guessing one value for all (rev-vdW-DF2 was 30% off, mostly too low, and misses). Without Au and Ag r²SCAN+rVV10's error is 32%, which would miss. The 31 on bare oxides and graphite were 18% off, which passes (rev-vdW-DF2 was 29% off, and misses). The 20 prefactors of desorption were 1.5 decades off, mostly too high, which only just passes, but is no better than guessing one value for all. The 16 free-energy barriers to a first reaction on metals were 26% off, mostly too low, which misses (rev-vdW-DF2 was 26% off, mostly too low, and misses). The 14 free-energy barriers to a layer's decomposition on metals were 51% off, mostly too high, which misses, and is no better than guessing one value for all (rev-vdW-DF2 was 50% off, and misses). The worst was four times too high, in a perfect layer that left its fragments no free site, and 3 more layers gave no value. The 10 chances that a precursor reacts at a collision were 4.2 decades off, too high in 8, which misses, and is no better than guessing one value for all (rev-vdW-DF2 was 4.0 decades off, too high in 8, and misses). About half of those references are our estimates from the dose that saturates a face, whereas the calculation is for its best site. The 12 chances that H₂ or CH₄ reacts at a collision with a metal were 1.6 decades off, too high in 12, which passes (rev-vdW-DF2 was 1.0 decades off, too high in 10, and passes). The 43 full layers' densities were 27% off, which misses. On metals the outcome was right for 42 of 43 molecules that react on heating, and 18 of 27 that leave whole, which misses. Another 5 of its slowest cases hadn't ended. No rate was checked for a precursor of Mo, Ru or Hf, on a native oxide, or for any precursor on a layer. The TiSi₂(001) slab isn't in its lowest form. The values here count from the slab as it was prepared, unless they say otherwise. We didn't test whether a state has taken a lower form. The SiO₂ slab isn't in its lowest form. The values here count from the slab as it was prepared, unless they say otherwise.", "definitions": "Energies are electronic ones, in eV, with no zero-point term. A binding energy, a top and a reaction energy count from the surface and the molecule apart, and are negative where they lie lower. A reaction's top is its highest saddle, or what stands in for one, and its products may lie higher still. Its barrier is that top above the whole molecule's bound state, as it's given. No barrier was searched between that state and the gas or a path's start, so the desorption barrier is taken as the binding's size. A reaction's values are those of the site where its path was followed, and its product may lie lower at another. A table of the fastest reaction's rates takes each method's own fastest at each temperature. A star marks what is bound to the surface, and ·H a molecule or ligand that has taken up a hydrogen.", "rates": {"about": "Rates are by transition-state theory, from each named method's energies on r²SCAN+rVV10's structures, with a value for each temperature. The spread is the range of the methods' logarithms. rev-vdW-DF2 and optB88-vdW are close kin, so their agreement shows little. Gases are ideal, with their translation, rigid rotation, symmetry number and spin. Calculated vibrations are r²SCAN+rVV10's harmonic ones, of the whole molecule and of the surface's light atoms that it engages. A small imaginary one counts as real, and any under 50 cm⁻¹ is raised to that. Estimated vibrations come from a rule of ours, which turns a gas's rigid motions into soft vibrations and is fitted to calculated ones, so their prefactors are only typical ones. On 919 calculated states, most of them outside that fit, it misses the free energy's thermal part by 12% on average (about 13-fold in a rate at 280 °C), and by far more with bulky ligands, so it's shifted to match a like calculated state where there is one. Every site is taken to cover 0.2 nm², to match the calculated one, to ignore its neighbours and to trap each molecule that strikes it while it's empty. Desorption follows from that by detailed balance. “At once” marks a constant over kT/h, about 10¹³ s⁻¹, where this theory fails and no spread is given. A reaction's rate is how fast an unreacted site is converted for good, if that were its only reaction. A product can fall back until its by-product leaves, or until a further step uses it up, which is assumed to take a second. Only the time that a site spends unreacted is counted, so a rate can exceed that step's. The rate includes the wait for a molecule, so it can't exceed the collisions, and methods that all reach that limit may still differ on the barrier. Tunnelling, other conformers and a weakly bound molecule's free gliding are left out, so the spread isn't the whole error. These are single steps on an ideal face, and not rates of growth.", "celsius": [150, 250, 350], "pressures_Pa": {"precursor": 10}}, "surfaces": {"TiSi₂(001)": {"is": "bare C54-TiSi₂(001)", "note": "This four-layer slab takes a slight (2×1) distortion, which is calculated and not a measured one.", "work_function_eV": {"r²SCAN+rVV10": 3.84}}, "SiO₂": {"is": "amorphous SiO₂ with 4.1 OH per nm²", "note": "This is one patch of 1.5 nm² of one glass, whose sites differ from each other and from other patches'. It has strained small rings, and hollows about 5 Å deep.", "slab's_band_edges_from_the_vacuum_eV": {"r²SCAN+rVV10": {"highest_filled": -8.15, "lowest_empty": -1.93}, "HSE06-D3(BJ)": {"highest_filled": -9.09, "lowest_empty": -1.75}}}}, "precursor_on_the_clean_surfaces": {"TiSi₂(001)": {"cell": "1.57 nm², 96 atoms before the gas, 3×3 k-points and 510 eV", "whole_molecule": {"held_by": "2 bonds between its Hf and the face's Si and 3 bonds between its Cl and the face's Ti", "shortest_distances_Å": {"its Hf to the face's Si": 2.61, "its Cl to the face's Ti": 2.43}, "its_most_stretched_bond": "Hf–Cl, by 18%", "bader_charge_of_the_bound_molecule_e": -0.84, "binding_energy_eV": {"r²SCAN+rVV10": -3.52, "rev-vdW-DF2": -3.29, "optB88-vdW": -3.3, "spread": "0.23 eV (7%)"}, "vibrations": "calculated", "desorption": {"log10_prefactor_per_second_at_250_C": 18.0, "log10_rate_constant_per_second": {"r²SCAN+rVV10": [-22.5, -14.7, -9.5], "rev-vdW-DF2": [-19.8, -12.6, -7.7], "optB88-vdW": [-19.9, -12.6, -7.7], "spread": [2.7, 2.1, 1.8]}}}, "fastest_reaction_by_r²SCAN+rVV10_at_250_C": {"equation": "HfCl₄ → HfCl₃* + Cl*", "doubts": ["Some of these results are doubtful; see the notes after them."], "sort": "scission of its Hf–Cl bond", "lengths_at_its_top_Å": {"Hf–Cl, parting": 4.05}, "bader_charge_of_the_gas's_atoms_at_its_end_e": -1.03, "barrier_eV": {"r²SCAN+rVV10": 0.12, "rev-vdW-DF2": 0.07, "optB88-vdW": 0.08, "spread": "0.05 eV (42%)"}, "top_eV": {"r²SCAN+rVV10": -3.4, "rev-vdW-DF2": -3.22, "optB88-vdW": -3.22, "spread": "0.18 eV (5%)"}, "reaction_energy_eV": {"r²SCAN+rVV10": -3.41, "rev-vdW-DF2": -3.22, "optB88-vdW": -3.22, "spread": "0.19 eV (6%)"}, "vibrations": "calculated and estimated", "log10_prefactor_per_second_at_250_C": 13.5, "notes_on_the_results": {"doubts": ["By r²SCAN+rVV10 at 250 °C its product mostly falls back, so its rate rests on the assumed further step, and would be higher if that is quicker, as when its parts move apart on the metal or one of them desorbs.", "Its product is only a shoulder just past the saddle, and no settled form of it was found.", "Its top has no imaginary vibration among the atoms that were moved, so it's very flat, or needs more of the face to move.", "Its saddle is very loose, or another motion's."]}}, "log10_rate_of_the_fastest_reaction_per_site_per_second": {"r²SCAN+rVV10": [-0.9, -0.6, -0.5], "rev-vdW-DF2": [-0.4, -0.3, -0.1], "optB88-vdW": [-0.6, -0.4, -0.3], "spread": [0.5, 0.3, 0.4]}}, "SiO₂": {"cell": "1.45 nm², 101 atoms before the gas, 1×1 k-points and 540 eV", "whole_molecule": {"held_by": "2 bonds between its Hf and the face's O and 2 hydrogen bonds between its Cl and the face's H", "shortest_distances_Å": {"its Hf to the face's O": 2.32, "its Cl to the face's H": 2.36}, "its_most_stretched_bond": "Hf–Cl, by 6%", "bader_charge_of_the_bound_molecule_e": -0.04, "binding_energy_eV": {"r²SCAN+rVV10": -1.32, "rev-vdW-DF2": -1.03, "optB88-vdW": -1.28, "HSE06-D3(BJ)": -1.36, "ωB97M-V": -1.44, "spread": "0.41 eV (31%)"}, "vibrations": "calculated", "desorption": {"log10_prefactor_per_second_at_250_C": 17.4, "log10_rate_constant_per_second": {"r²SCAN+rVV10": [3.0, 5.7, 7.6], "rev-vdW-DF2": [6.4, 8.5, 9.9], "optB88-vdW": [3.5, 6.2, 8.0], "HSE06-D3(BJ)": [2.5, 5.4, 7.3], "ωB97M-V": [1.6, 4.6, 6.7], "spread": [4.8, 3.9, 3.2]}}}, "fastest_reaction_by_r²SCAN+rVV10_at_250_C": {"equation": "O–H* + HfCl₄ → O–HfCl₃* + HCl", "sort": "exchange of its Cl with the face's O–H", "lengths_at_its_top_Å": {"O–H, parting": 1.39, "H–Cl, forming": 1.43, "Hf–O, forming": 2.1}, "barrier_eV": {"r²SCAN+rVV10": 0.59, "rev-vdW-DF2": 0.57, "optB88-vdW": 0.59, "HSE06-D3(BJ)": 0.63, "ωB97M-V": 0.72, "spread": "0.15 eV (25%)"}, "top_eV": {"r²SCAN+rVV10": -0.73, "rev-vdW-DF2": -0.47, "optB88-vdW": -0.69, "HSE06-D3(BJ)": -0.73, "ωB97M-V": -0.72, "spread": "0.26 eV (36%)"}, "reaction_energy_with_the_by_product_in_the_gas_eV": {"r²SCAN+rVV10": -0.56, "rev-vdW-DF2": -0.43, "optB88-vdW": -0.59, "HSE06-D3(BJ)": -0.66, "ωB97M-V": -0.67, "spread": "0.24 eV (43%)"}, "desorption_barrier_of_the_by_product_eV": {"r²SCAN+rVV10": 0.5, "rev-vdW-DF2": 0.4, "optB88-vdW": 0.49, "HSE06-D3(BJ)": 0.43, "ωB97M-V": 0.49, "spread": "0.10 eV (20%)"}, "vibrations": "calculated", "log10_prefactor_per_second_at_250_C": 12.5}, "log10_rate_of_the_fastest_reaction_per_site_per_second": {"r²SCAN+rVV10": [4.2, 4.1, 4.0], "rev-vdW-DF2": [4.1, 3.7, 3.1], "optB88-vdW": [4.2, 4.1, 4.0], "HSE06-D3(BJ)": [4.2, 4.1, 4.0], "ωB97M-V": [4.1, 4.1, 4.0], "spread": [0.1, 0.4, 0.9]}}}, "comparison": {"about": "These are calculated steps on ideal slabs, and no forecast of whether or where a film grows, even where the methods agree. A rule that we built on such steps called 22 of 50 published cases of selective deposition rightly (44%), where always saying “no selectivity” gets 25. What follows comes from the same states as the rates above. The precursor's uptake is how often an empty site gains it for at least a second. Where the bound molecule stays that long, every collision is assumed to count, less any that a calculated saddle before that state turns back. Otherwise it's the collisions times the chance of its likeliest reaction that leaves its central atom there. It has a range where a product can fall back or carry that atom off, or where the whole molecule, if it ignored its neighbours, would fill most sites but leaves within a second, as the further step that uses that state up takes a second or no time. Where r²SCAN+rVV10 has a by-product leave within that second, its calculated exit is the further step, and gives no range.", "log10_of_the_precursor's_uptake_on_TiSi₂(001)_over_that_on_SiO₂": {"r²SCAN+rVV10": [0.0, 0.0, 0.0], "rev-vdW-DF2": [0.1, 0.4, 1.0], "optB88-vdW": [0.0, 0.0, 0.1], "spread": [0.1, 0.4, 1.0]}, "at_250_C": "By r²SCAN+rVV10, on TiSi₂(001) the precursor binds by 3.5 eV and stays, and is assumed to be taken up at every collision, which is an upper limit, as any barrier on its way in is left out. On SiO₂ the precursor is taken up by reacting (O–H* + HfCl₄ → O–HfCl₃* + HCl), at about 10^4 s⁻¹. Its calculated uptake is within tenfold on the two by all 3 methods. It's over 1 s⁻¹ on both by all 3 methods."}, "run_times": {"about": "Measured hours of all the calculations that this pair draws on, most of which other records share. A card is a GPU.", "programs": ["dft", "dft", "PET-MAD-S 1.6.0", "simple-dftd3 1.7"], "r²SCAN+rVV10": {"core_hours": 126.58}, "rev-vdW-DF2": {"core_hours": 9.63}, "optB88-vdW": {"core_hours": 9.64}, "HSE06-D3(BJ)": {"core_hours": 0.09, "card_hours": 0.02}, "ωB97M-V": {"core_hours": 0.2, "card_hours": 0.05}, "searches, and other runs": {"core_hours": 54.23, "card_hours": 0.03}}}